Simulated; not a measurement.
{"material": "amorphous SiO₂/largely crystalline HfO₂ with an oxide layer of 75% Mg and 25% Zr", "family": "dipole layers between amorphous silica and largely crystalline hafnia", "design": {"dopant": "Zr", "codopant": "Mg", "share": 75}, "added_cations_1e14_per_cm2": {"Mg": 5.44, "Zr": 1.81}, "method": "Learned potentials made this structure. NEP89 quenched the two films, and PET-MAD relaxed them, and then, with every mass set to 25 u, melted the middle of the stack at 5000 K, held it at 3200 K for 4.5 ps, cooled it to 1400 K in 9 ps and then to 100 K, and relaxed it. r²SCAN at 500 eV (PAW, Γ point, dipole correction) then relaxed it for up to 12 steps, towards 0.12 eV/Å. Atoms tagged 0 stayed where the potentials put them, and those tagged 2 moved as one body. The undoped stacks' and crystalline oxides' values were calculated beforehand in the DFT code, with the same PAW files. A threshold shift is the vacuum step of a blank, which is the same stack with a layer of HfO₂, less this stack's.", "check_against_measurements": "This method missed its check: for six elements, differences between mean shifts were 0.32 V off, where 0.25 was allowed and predicting no change gives 0.44. That supports a large change's direction, and not its size. The other quantities are unchecked. No measured shift was compared for Zr.", "limits": "There is no silicon channel, gate metal or fixed charge, and the layer was put at the interface by hand. The potentials have no explicit long-range electrostatics. PET-MAD's energies favour large dipoles more than r²SCAN's do, so it probably exaggerates differences between layers. The slab's free faces can set its gap. The melt's height is fixed by an assumed volume for each oxide, which the added thickness mostly repeats.", "note": "This is one small glass. Its step scatters from glass to glass by 0.6 to 1.2 V, depending on the layer, so only the mean of many is a prediction. A state's shares are as the DFT code divides it among the atoms, and another division would give other shares.", "zero_of_the_shifts": "The blank only adds HfO₂ to HfO₂, which should shift nothing, yet its vacuum step lies 0.26 ± 0.05 V from that of the stack with no layer, for an unknown cause. So the zero of these shifts is unsure by about that much, and those from the blank were mostly more negative than the measured ones. This layer's mean shift is negative from the blank and positive from the stack with no layer, so the calculation doesn't show which way it moves a threshold.", "threshold_shift_of_all_cells_V": {"mean": -0.155, "standard_error": 0.074, "cells": 128, "mean_from_the_stack_with_no_layer": 0.11}, "r2SCAN": {"vacuum_step_hafnia_less_silica_eV": -0.274, "slab_gap_eV": 4.232, "highest_filled_state_shares": {"O": 0.95, "Si": 0.0, "Hf": 0.04, "Mg": 0.0, "Zr": 0.0}, "lowest_empty_state_shares": {"O": 0.66, "Si": 0.3, "Hf": 0.01, "Mg": 0.03, "Zr": 0.0}, "threshold_shift_V": -1.548, "largest_force_left_eV_per_angstrom": 0.088, "dopants": {"Mg": {"effective_coordination_number": 4.29, "oxygen_bond_angstrom": 1.995, "share_of_its_oxygens_on_Si": 0.57, "share_of_its_oxygens_on_Hf": 0.52}, "Zr": {"effective_coordination_number": 5.81, "oxygen_bond_angstrom": 2.118, "share_of_its_oxygens_on_Si": 0.42, "share_of_its_oxygens_on_Hf": 0.75}}, "Si_O_Si_bridges": 39, "oxygens_on_one_Si": 18, "O_O_bonds": 0}, "structure_from_the_learned_potentials": {"cell_angstrom": [10.5, 10.5, 28.0], "elements": "O O Si O O O O O O Si Si Si Si O O Si O Si O O O Si Si O O Si O O Si O O O O Si O Si Si O O Si O O O O O O O O Si O O O Si O O O O Si Si Si Si O Si Si O O O O O Si O O Hf O O Hf O Hf Hf O O O Hf Hf O O Hf O Hf O Hf O O O Hf O Hf O O O O O Hf O O O O O O O O O O O O O O O O Hf O O Hf Hf O O O Hf O O Hf Hf O O O Hf O O Hf Hf O Hf Hf Hf Mg Mg O O Zr Mg O O O O Mg Zr O O O O Mg Mg", "tags": "110010010100100011101110111010101001111001101001011001010110000100111010212121212121211122222212111112212222111211112111111211222211222212212122111111111111111111", "positions_angstrom": [[7.381, 2.959, 13.799], [4.555, 8.189, 9.786], [0.344, 5.976, 6.045], [9.718, 9.804, 5.234], [4.242, 3.174, 10.588], [4.152, 6.838, 7.732], [7.251, 0.693, 5.118], [8.126, 6.021, 8.897], [0.529, 8.757, 7.353], [7.539, 10.166, 11.153], [0.458, 9.596, 8.725], [3.5, 6.407, 6.305], [4.269, 6.828, 10.656], [6.832, 5.11, 6.595], [0.654, 3.058, 7.777], [5.507, 4.121, 6.464], [7.2, 0.036, 9.557], [9.412, 8.083, 12.07], [5.137, 5.584, 9.996], [6.113, 8.684, 7.738], [2.151, 2.057, 9.762], [5.25, 3.941, 9.588], [9.279, 7.165, 9.437], [4.323, 5.068, 5.848], [2.345, 7.872, 15.42], [1.019, 7.268, 16.104], [5.089, 5.393, 14.693], [5.189, 3.599, 7.972], [0.704, 2.104, 9.09], [5.562, 2.706, 5.592], [2.778, 4.018, 17.203], [8.28, 10.356, 7.322], [7.734, 1.122, 11.9], [6.818, 10.139, 8.005], [4.544, 0.043, 5.202], [2.703, 2.825, 11.105], [5.665, 6.346, 13.453], [0.289, 6.564, 9.538], [9.477, 8.751, 9.141], [5.759, 1.071, 5.755], [3.595, 9.379, 7.352], [6.408, 9.205, 11.636], [6.788, 3.701, 9.969], [9.48, 6.137, 6.975], [1.805, 4.094, 11.426], [8.721, 3.647, 7.326], [3.735, 7.748, 5.343], [2.668, 6.693, 10.646], [0.486, 8.895, 5.718], [10.038, 2.423, 10.153], [8.623, 7.085, 10.962], [1.92, 6.02, 6.523], [4.563, 8.34, 8.156], [9.037, 4.959, 14.314], [1.916, 9.595, 5.274], [4.682, 6.774, 12.238], [0.292, 7.362, 5.149], [1.299, 7.485, 10.473], [5.949, 5.544, 16.199], [8.717, 0.44, 5.85], [3.476, 9.358, 5.724], [0.119, 4.393, 5.567], [10.071, 3.192, 6.561], [8.017, 4.314, 13.259], [9.642, 1.796, 5.848], [0.574, 0.648, 8.349], [1.518, 8.964, 9.774], [8.689, 4.168, 11.76], [2.522, 1.784, 12.373], [8.234, 5.179, 7.462], [9.046, 9.568, 11.558], [5.866, 0.78, 7.351], [6.615, 6.063, 21.355], [6.836, 5.425, 12.764], [4.866, 7.176, 21.064], [8.322, 5.01, 18.625], [6.614, 4.69, 22.827], [6.746, 2.188, 17.355], [1.368, 3.399, 22.455], [6.628, 5.972, 19.206], [3.117, 4.69, 22.826], [1.325, 7.033, 17.718], [8.367, 8.649, 22.451], [8.439, 1.217, 13.99], [1.369, 9.904, 20.868], [6.273, 8.604, 18.872], [10.12, 10.438, 16.514], [10.191, 2.624, 13.587], [3.115, 6.063, 21.353], [3.116, 9.94, 22.827], [10.116, 0.816, 21.351], [10.116, 4.692, 22.828], [3.117, 2.249, 22.882], [6.617, 7.499, 22.88], [4.861, 7.088, 18.76], [1.368, 4.654, 20.871], [1.382, 8.732, 18.933], [10.089, 5.685, 19.306], [0.457, 2.002, 16.382], [4.708, 6.223, 16.985], [3.479, 8.58, 18.956], [8.365, 4.654, 20.872], [8.367, 3.399, 22.455], [8.281, 9.439, 16.806], [10.116, 2.251, 22.879], [3.116, 7.499, 22.878], [4.866, 1.928, 21.065], [10.116, 7.502, 22.879], [4.0, 9.781, 13.851], [4.782, 1.664, 17.448], [6.378, 4.087, 16.748], [8.365, 9.904, 20.867], [0.498, 7.762, 11.854], [9.542, 0.587, 18.456], [4.831, 9.485, 16.798], [3.08, 0.814, 19.154], [8.366, 7.178, 21.064], [2.687, 1.026, 15.639], [8.008, 3.082, 18.635], [10.476, 4.026, 15.336], [6.698, 0.676, 19.011], [1.406, 9.879, 17.314], [1.523, 1.689, 14.089], [6.616, 0.813, 21.354], [7.466, 9.99, 14.294], [9.917, 8.529, 19.085], [10.116, 9.942, 22.821], [1.368, 8.649, 22.451], [4.866, 9.901, 20.87], [1.368, 1.931, 21.064], [8.177, 9.489, 18.817], [3.335, 9.59, 15.573], [4.867, 4.652, 20.869], [6.617, 2.249, 22.881], [6.617, 9.94, 22.826], [4.867, 8.647, 22.453], [3.153, 5.926, 19.306], [8.366, 1.93, 21.063], [3.116, 0.813, 21.355], [2.546, 2.043, 17.502], [1.366, 7.179, 21.062], [4.826, 10.291, 18.61], [10.115, 6.064, 21.355], [4.867, 3.398, 22.453], [0.037, 3.564, 11.779], [7.386, 5.433, 10.777], [1.899, 3.546, 14.627], [8.962, 7.684, 13.519], [8.033, 8.153, 15.196], [9.86, 2.48, 18.026], [1.139, 2.934, 18.745], [6.202, 7.662, 14.171], [10.302, 0.27, 14.5], [7.295, 6.463, 16.26], [8.13, 2.508, 10.602], [1.474, 4.921, 18.658], [1.056, 5.738, 15.533], [10.188, 8.176, 15.889], [8.171, 1.579, 16.045], [9.756, 4.372, 17.176], [5.764, 9.43, 13.371], [3.005, 4.999, 15.498]]}, "structure_after_r2SCAN": {"cell_angstrom": [10.5, 10.5, 28.0], "elements": "O O Si O O O O O O Si Si Si Si O O Si O Si O O O Si Si O O Si O O Si O O O O Si O Si Si O O Si O O O O O O O O Si O O O Si O O O O Si Si Si Si O Si Si O O O O O Si O O Hf O O Hf O Hf Hf O O O Hf Hf O O Hf O Hf O Hf O O O Hf O Hf O O O O O Hf O O O O O O O O O O O O O O O O Hf O O Hf Hf O O O Hf O O Hf Hf O O O Hf O O Hf Hf O Hf Hf Hf Mg Mg O O Zr Mg O O O O Mg Zr O O O O Mg Mg", "tags": "110010010100100011101110111010101001111001101001011001010110000100111010212121212121211122222212111112212222111211112111111211222211222212212122111111111111111111", "positions_angstrom": [[7.29, 3.146, 13.653], [4.54, 8.242, 9.776], [0.344, 5.976, 6.045], [9.718, 9.804, 5.234], [4.23, 3.236, 10.557], [4.152, 6.838, 7.732], [7.251, 0.693, 5.118], [8.119, 6.062, 8.878], [0.529, 8.757, 7.353], [7.577, 10.248, 11.136], [0.458, 9.596, 8.725], [3.5, 6.407, 6.305], [4.247, 6.896, 10.658], [6.832, 5.11, 6.595], [0.654, 3.058, 7.777], [5.507, 4.121, 6.464], [7.2, 0.052, 9.538], [9.397, 8.169, 12.058], [5.129, 5.648, 10.013], [6.113, 8.684, 7.738], [2.152, 2.047, 9.754], [5.244, 4.0, 9.578], [9.262, 7.205, 9.439], [4.323, 5.068, 5.848], [2.304, 8.267, 15.33], [1.001, 7.628, 16.016], [5.077, 5.673, 14.683], [5.189, 3.599, 7.972], [0.702, 2.107, 9.093], [5.562, 2.706, 5.592], [2.733, 4.438, 17.114], [8.28, 10.356, 7.322], [7.761, 1.217, 11.855], [6.818, 10.139, 8.005], [4.544, 0.043, 5.202], [2.68, 2.913, 11.049], [5.669, 6.583, 13.428], [0.261, 6.58, 9.538], [9.473, 8.778, 9.116], [5.759, 1.071, 5.755], [3.595, 9.379, 7.352], [6.464, 9.278, 11.649], [6.787, 3.792, 9.939], [9.48, 6.137, 6.975], [1.78, 4.206, 11.232], [8.721, 3.647, 7.326], [3.735, 7.748, 5.343], [2.656, 6.72, 10.612], [0.486, 8.895, 5.718], [10.037, 2.484, 10.141], [8.595, 7.17, 10.951], [1.92, 6.02, 6.523], [4.563, 8.34, 8.156], [8.909, 5.162, 14.323], [1.916, 9.595, 5.274], [4.637, 6.939, 12.235], [0.292, 7.362, 5.149], [1.28, 7.497, 10.472], [5.916, 5.899, 16.188], [8.717, 0.44, 5.85], [3.476, 9.358, 5.724], [0.119, 4.393, 5.567], [10.071, 3.192, 6.561], [7.968, 4.513, 13.207], [9.642, 1.796, 5.848], [0.574, 0.648, 8.349], [1.515, 8.97, 9.771], [8.669, 4.357, 11.716], [2.477, 1.977, 12.377], [8.234, 5.179, 7.462], [9.094, 9.656, 11.502], [5.866, 0.78, 7.351], [6.566, 6.518, 21.292], [6.799, 5.631, 12.715], [4.817, 7.632, 21.001], [8.286, 5.444, 18.55], [6.565, 5.145, 22.764], [6.716, 2.559, 17.329], [1.319, 3.854, 22.392], [6.589, 6.401, 19.143], [3.068, 5.145, 22.763], [1.292, 7.409, 17.629], [8.318, 9.105, 22.388], [8.411, 1.472, 13.976], [1.32, 10.36, 20.805], [6.221, 9.034, 18.858], [10.089, 10.778, 16.523], [10.144, 2.91, 13.547], [3.066, 6.518, 21.29], [3.067, 10.395, 22.764], [10.067, 1.272, 21.288], [10.067, 5.148, 22.765], [3.067, 2.704, 22.819], [6.567, 7.954, 22.817], [4.819, 7.498, 18.713], [1.319, 5.109, 20.808], [1.356, 9.09, 18.896], [10.039, 6.136, 19.24], [0.415, 2.393, 16.306], [4.697, 6.65, 16.926], [3.442, 9.008, 18.924], [8.315, 5.11, 20.809], [8.318, 3.854, 22.392], [8.253, 9.768, 16.784], [10.067, 2.706, 22.816], [3.066, 7.954, 22.815], [4.817, 2.383, 21.002], [10.067, 7.957, 22.816], [4.065, 10.15, 13.841], [4.739, 2.082, 17.418], [6.3, 4.434, 16.714], [8.316, 10.359, 20.804], [0.475, 7.776, 11.847], [9.479, 1.014, 18.398], [4.795, 9.879, 16.776], [3.033, 1.245, 19.104], [8.317, 7.634, 21.0], [2.672, 1.393, 15.618], [7.998, 3.514, 18.549], [10.454, 4.365, 15.297], [6.662, 1.105, 18.96], [1.376, 10.249, 17.282], [1.468, 1.997, 14.09], [6.567, 1.269, 21.292], [7.481, 10.223, 14.267], [9.884, 8.968, 19.01], [10.066, 10.398, 22.758], [1.318, 9.104, 22.388], [4.817, 10.356, 20.807], [1.319, 2.386, 21.001], [8.115, 9.888, 18.785], [3.325, 9.965, 15.527], [4.818, 5.107, 20.806], [6.568, 2.704, 22.818], [6.568, 10.395, 22.763], [4.818, 9.102, 22.39], [3.094, 6.366, 19.237], [8.317, 2.385, 21.0], [3.067, 1.269, 21.292], [2.545, 2.461, 17.454], [1.317, 7.634, 21.0], [4.773, 10.707, 18.578], [10.066, 6.52, 21.292], [4.818, 3.853, 22.39], [0.024, 3.741, 11.717], [7.313, 5.556, 10.74], [1.858, 3.883, 14.524], [8.942, 7.844, 13.517], [8.05, 8.436, 15.198], [9.845, 2.891, 17.972], [1.13, 3.345, 18.681], [6.214, 7.89, 14.149], [10.28, 0.582, 14.506], [7.305, 6.767, 16.298], [8.142, 2.641, 10.616], [1.417, 5.334, 18.588], [1.013, 6.112, 15.406], [10.155, 8.521, 15.838], [8.092, 1.916, 15.982], [9.795, 4.784, 17.137], [5.791, 9.659, 13.353], [2.959, 5.332, 15.382]]}, "run_times": ["melt and quench of 2 cells with the learned potential PET-MAD, 64 runs (162 atoms): 2,016 to 4,498 s each on 4 vCPUs (AMD EPYC, Intel Xeon).", "r²SCAN relaxation, 128 runs (162 atoms): 100 to 1,011 s each on 16 vCPUs (AMD EPYC, Intel Xeon).", "HSE06 single point, 4 runs (162 atoms): 415 to 846 s each on 16 vCPUs (AMD EPYC, Intel Xeon)."]}